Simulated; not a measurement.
{"formula": "Sr3Pt3Ga8", "space_group": "C2/m", "property": "optical response and colour of a metal", "method": {"name": "r²SCAN", "program": "dft", "known_error": "In our tests on 21 metals, its reflectance near 633 nm missed the measured one by 4 percentage points in the median, but by 19 to 28 in copper, TiN and AuAl₂, and in an earlier test by 38 in VN."}, "notes": ["The spectrum is that of independent particles, without local fields or spin–orbit coupling. The free electrons' damping isn't calculated, but taken as 0.1 eV. The transitions between bands are smeared by 0.1 eV, and their lifetimes, which would smooth peaks and dips, are left out.", "A reflectance is a flat surface's at normal incidence, and the colour is that of its mirror reflection in daylight. They and ε are means over polarisations. The film is free-standing and has that mean ε, and the sunlight is AM1.5G. The sphere is far smaller than the wavelength, and a value for a range is a mean over photon energy.", "The lowest plasmon is taken as the first energy at which ε₁ rises through zero with an ε₂ under 2, or under 5 if that zero is sharp. The strongest peak of energy loss can lie far higher. Over 8 eV ε₁ often grazes zero, so the plasmon can be many eV wide, and another zero could have counted. Its energy hasn't been tested against measurement."], "structure": {"cell": {"a": 16.089, "b": 4.477, "c": 9.126, "beta": 123.04}, "sites": [["Sr", "2a", 0, 0, 0], ["Sr", "4i", 0.2899, 0, 0.3031], ["Pt", "2c", 0, 0, 0.5], ["Pt", "4i", 0.3459, 0, -0.0009], ["Ga", "4i", 0.1335, 0, 0.4205], ["Ga", "4i", 0.1499, 0, 0.861], ["Ga", "4i", 0.3466, 0, 0.7172], ["Ga", "4i", 0.493, 0, 0.3204]], "relaxed_in": "r²SCAN", "starting_structure": "a calculated one from the Alexandria database"}, "values": {"unscreened_plasma_energy_of_free_electrons_eV": 3.47, "least_unscreened_plasma_energy_over_polarisations_eV": 2.31, "polarisation_of_plasmon_and_onset": "in the direction in which the crystal conducts best", "lowest_plasmon_eV": 13.37, "interband_onset_eV": null, "reflectance_percent": {"450 nm": 55, "550 nm": 61, "633 nm": 60, "650 nm": 60}, "permittivity_at_633_nm": {"ε1": -4.4, "ε2": 24}, "interband_ε2": {"0.5 eV": 66, "0.75 eV": 56, "1 eV": 41, "1.25 eV": 40, "1.5 eV": 29, "2 eV": 23, "3 eV": 12, "5 eV": 6.9}, "plasmonic_quality_−ε1/ε2_at_633_nm": 0.19, "colour_CIELAB": {"L*": 82, "a*": -2, "b*": 5, "C*": 5}, "sunlight_absorbed_by_an_opaque_piece_percent": 38, "daylight_through_a_10_nm_film_percent": 21, "width_of_hyperbolic_range_eV": 0.0, "absorption_of_a_small_sphere_in_water_um2_per_um3": {"400 to 700 nm": 17, "700 to 1350 nm": 4.4}, "mean_interband_ε2_from_800_to_2500_nm": 45}, "ground_state": {"method": "r²SCAN", "program": "dft", "energy_above_hull_meV_per_atom": 86, "magnetic_order": "none"}, "notes_on_the_results": {"notes": ["The free electrons' plasma energy is 3.47 eV (4.6 along b, 3.2 at 57° from c and 2.3 at 24° from a). The plasmon is given for light polarised in the direction in which the crystal conducts best. With the transitions between bands, the lowest plasmon lies at 13.37 eV, where that polarisation's ε₁ rises through zero and ε₂, with the free electrons' part, is 0.77.", "For light polarised in the direction in which the crystal conducts best, the ε₂ of the transitions between bands is already over 1 at 0.3 eV, the lowest energy that is looked at, so no onset is given. A clear window, in which it stays under 1 just above the plasmon, is looked for only where the plasmon lies under 5 eV.", "At 633 nm, by axis, ε is −7.0 + 20i along b, −6.5 + 24i at 46° from c and 0.38 + 26i at 13° from a. Depending on the polarisation, the reflectance runs from 58 to 61%, a contrast of 3 points.", "The absorption of a small sphere of it in water has no strong, clear peak between 0.5 and 5 eV, but rises to 74 μm² per μm³ by 5 eV. The sphere's plasmon needs ε₁ near −3.5 and a small ε₂.", "From 0.3 eV, the lowest energy that is looked at, to 1.31 eV, ε₁ is negative for one polarisation and positive for another, and that is the widest of several such stretches. But to count as hyperbolic it has to be larger in size than ε₂ in both, and no such range is 0.05 eV wide. Within that stretch it comes nearest at 0.68 eV, where ε is −33 + 73i along b and 23 + 52i at 8° from a."]}, "run_times": {"this_property": ["r²SCAN single point with independent-particle optics (14 atoms, 240 k-points, 206 bands, k·p interpolation between the k-points): 78 s on 16 vCPUs (AMD EPYC)."]}}